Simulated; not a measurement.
{"formula": "NiNCl2", "space_group": "C2/m", "property": "magnetic ground state among collinear orders", "method": {"name": "r²SCAN+U+rVV10 (U = 2.4 eV on Ni)", "program": "dft", "known_error": "On oxides and halides with a U in our tests, it told rightly whether a magnet has a net moment or is an antiferromagnet in 158 of 184, missed measured ordered moments by 0.3 μB on average, and gave an order to 10 of 11 that really have none. Its competing phases and elements may have used any of our builds. Put on one zero, their energies agreed within 0.13 meV per atom in nine of ten, but about one magnetic run in fifty ended in another state."}, "notes": ["The moments are spins alone, and a site's is that within a sphere whose radius is about 0.4 of its atom's shortest bond.", "A label such as Cl1 counts that element's sites, in the structure's order.", "In our tests on five chlorides and bromides, the gap in r²SCAN with a U was up to 1.5 eV too narrow."], "caution": "Some of these results are doubtful; see the notes after them.", "structure": {"cell": {"a": 17.539, "b": 3.471, "c": 5.989, "beta": 87.88}, "sites": [["Ni", "4i", 0.2503, 0, 0.2491], ["N", "4i", 0.0014, 0, 0.4086], ["Cl", "4i", 0.1736, 0, 0.9252], ["Cl", "4i", 0.3256, 0, 0.5758]], "relaxed_in": "r²SCAN+U+rVV10 (U = 2.4 eV on Ni)", "starting_structure": "a calculated one from the Alexandria database"}, "values": {"magnetic_order": "ferromagnetic", "kind_of_order_is_decided_in_this_method": false, "net_moment_μB_per_formula_unit": 2.0, "magnetisation_T": 0.26, "site_moments_μB": {"Ni": 1.67, "Cl1": 0.14, "Cl2": 0.14}, "list_of_orders": [{"order": "spins opposed in none of the Ni–Ni pairs at 3.45 Å, none at 3.47 Å and half at 8.94 Å", "energy_meV_per_magnetic_atom": 0.0}, {"order": "spins opposed in none of the Ni–Ni pairs at 3.45 Å, none at 3.47 Å and all at 8.94 Å", "energy_meV_per_magnetic_atom": 0.0}, {"order": "parallel spins", "energy_meV_per_magnetic_atom": 0}, {"order": "spins opposed in all of the Ni–Ni pairs at 3.45 Å, none at 3.47 Å and all at 8.94 Å", "energy_meV_per_magnetic_atom": 4.5}]}, "ground_state": {"method": "r²SCAN+U+rVV10", "program": "dft", "energy_above_hull_meV_per_atom": 8}, "notes_on_the_results": {"notes": ["By their coarse meshes of k-points, the list's energies can be several meV off.", "The magnetic order is undecided, since the lowest states are too close to rank with confidence. One of them has opposed spins and no net moment, and the values are for another.", "This is the lowest state found from 18 collinear starts. The list's distances and energies, per Ni, are from rougher runs with fewer k-points, on the structure relaxed from parallel spins. With the full k-points, and relaxed only where that promised a gain, the best other state lies within 0.1 meV per Ni of it. The list leaves out further states, from +4.5 up."]}}